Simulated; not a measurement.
{"formula": "Sc3PtGa5", "space_group": "P-62m", "property": "electron–phonon coupling and superconductivity", "method": {"name": "Harmonic phonons and their coupling to the electrons by linear response in r²SCAN, without spin–orbit coupling, and then the isotropic Eliashberg equations, with an assumed μ* of 0.13, the conventional value (arXiv:cond-mat/9604124), which we take at the phonons' root mean square energy", "program": "dft", "known_error": "In our tests on 39 superconductors it gave 0.3 to 5.5 times the measured transition temperature, and typically 1.3 times, on 20 its λ was typically 1.5 times the value inferred from experiment, and a few metals that hardly superconduct, or don't, got transitions of up to 12 K."}, "notes": ["The mesh of phonons stands for a supercell 12 Å wide. The electrons' smearing of 0.4 eV, with which the phonons were calculated, can hide a weak charge-density wave. For the sums over the Fermi surface, the phonons and their coupling were interpolated onto a much denser mesh.", "Spin–orbit coupling is left out, which may matter with Pt.", "A transition temperature of zero means that none was found down to 0.1 K."], "structure": {"cell": {"a": 6.653, "c": 4.086}, "sites": [["Sc", "3f", 0.4199, 0, 0], ["Pt", "1a", 0, 0, 0], ["Ga", "2d", "1/3", "2/3", 0.5], ["Ga", "3g", 0.7529, 0, 0.5]], "relaxed_in": "r²SCAN", "starting_structure": "a guess, made by putting other elements into another crystal's structure, and relaxing or resizing it with learned potentials"}, "values": {"electron_phonon_coupling_lambda": 0.16, "lambda_by_the_element_that_moves": {"Sc": 0.06, "Pt": 0.02, "Ga": 0.08}, "three_lowest_branches_share_of_lambda_percent": 15, "most_strongly_coupled_share_of_the_zone_that_gives_half_of_lambda_percent": 19, "superconducting_temperature_K": 0.0, "superconducting_temperature_at_other_mu_star_K": {"0.10": 0, "0.16": 0}, "superconducting_temperature_anisotropic_K": 0.0, "sommerfeld_coefficient_with_phonon_enhancement_mJ_per_K2_per_mol_of_formula_units": 5.6, "states_of_both_spins_at_fermi_level_per_eV_per_atom": 0.23, "plasma_energy_eV": 2.6, "root_mean_square_fermi_speed_1e6_m_per_s": 0.44, "coupling_weighted_logarithmic_mean_phonon_energy_meV": 19, "coupling_weighted_root_mean_square_phonon_energy_meV": 22, "lambda_times_mean_square_phonon_energy_meV2": 81, "phonon_energy_below_which_half_of_lambda_lies_meV": 22, "highest_phonon_energy_meV": 31}, "ground_state": {"method": "r²SCAN", "program": "dft", "energy_above_hull_meV_per_atom": 0, "magnetic_order": "none"}, "notes_on_the_results": {"notes": ["With an eighth of the points on the mesh for the Fermi surface, λ comes out 2% higher. The full mesh's density of states is within 3% of the converged one. The phonons' own mesh wasn't refined. At q = (0, 0, 0.5) and q = (0.5, 0, 0.5) in the reciprocal axes of the cell that is given, where a distortion would double the primitive cell, the phonons are merely interpolated, so an instability there could be missed."]}, "run_times": {"this_property": ["r²SCAN single point, 2 runs (9 atoms): 10 s (96 k-points) and 29 s (768 k-points) on 4 vCPUs (Intel Xeon).", "r²SCAN relaxation (9 atoms, 324 k-points, 4 steps): 28 s on 4 vCPUs (Intel Xeon).", "r²SCAN DFPT electron–phonon coupling with its ground state, Boltzmann resistivity and Eliashberg equations (9 atoms, 324 k-points, 12-point q-mesh, 6,144-point fine k- and q-mesh): 11 min on 60 vCPUs (Intel Xeon).", "Together these used 11 vCPU-hours."]}}